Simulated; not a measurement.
{"series": "The Ni–Ti system: Hall coefficients", "what_changes": "the structure, and the share of Ti where the formulas differ", "about": "These values are gathered from the members' own records, and the series may have further members that aren't given here. A pair of members is compared in the methods that have both. The methods disagree on it if two put it in opposite orders, each by more than any stated margin, and it's otherwise too close to tell if one is within that margin. Signs are counted likewise. A percentage is null where the mean size is within the margin. Agreement between methods doesn't show that they're right.", "quantities": [{"quantity": "the mean weak-field Hall coefficient at 295 K, for equal mean free paths, in 1e-10 m³/C", "methods_and_checks": ["Plane-wave PAW DFT, on perfect crystals at zero pressure, some of which may really be disordered, or stable only at another pressure or temperature. The main method is r²SCAN. Every method takes the main one's 0 K lattice. The transport is semiclassical, and the scattering isn't calculated: all states are assumed to have equal paths. The mean is a third of the Hall tensor's trace, and is negative for electrons. Our Hall coefficients missed their lab check, which was fixed beforehand for equal paths. In 15 nonmagnetic compounds at room temperature, two of them silicides and none an aluminide, the main method's differed from the measured ones by a median 59%, with one sign wrong, and 5 of 14 elements' signs were wrong too. For equal times the compounds' differed by 57%, with no sign wrong. With the phonons' own scattering they differed by 39%, with no sign wrong, in the 14 that gave a value. Most of the measurements are of films or were read off figures, and three doubtful ones were left out. Other studies of three of our worst misses, which we looked for only afterwards, differ from those used by up to tenfold and lie nearer to ours, so these figures may overstate our errors up to twofold."], "members": [{"member": "TiNi3 (P6_3/mmc)", "note": "For a field along at least one axis, the Hall coefficient's sign depends on the scattering. In r²SCAN its bands' parts of the mean Hall coefficient for equal paths nearly cancel, so unequal scattering could change even its sign.", "r²SCAN": 4.38, "PBEsol": 4.18, "LAK": 6.38, "HSE06": 2.1}, {"member": "Ti3Ni4 (R-3)", "note": "In HSE06 the program warned of a possible lower state, with a gap or unpaired spins, though true metals can get that warning too. None was searched for.", "r²SCAN": 2.49, "PBEsol": 2.63, "LAK": 2.11, "HSE06": 2.97}, {"member": "TiNi (Cmcm)", "note": "In HSE06 the program warned of a possible lower state, with a gap or unpaired spins, though true metals can get that warning too. None was searched for. In r²SCAN its bands' parts of the mean Hall coefficient for equal paths nearly cancel, so unequal scattering could change even its sign.", "r²SCAN": -1.74, "PBEsol": -1.05, "LAK": -1.85, "HSE06": -3.11}], "agreement": {"margin": 0.05, "all methods": {"on_each_member's_sign": {"agree": 3, "disagree": 0}, "on_each_pair's_order": {"agree": 2, "disagree": 1}}, "PBEsol against r²SCAN": {"on_each_member's_sign": {"agree": 3, "disagree": 0}, "on_each_pair's_order": {"agree": 3, "disagree": 0}, "mean_difference": 0.21, "mean_absolute_difference_as_percent_of_the_mean_size": 12.0, "mean_absolute_difference_in_changes_between_members_as_percent_of_their_mean_size": 14.5}, "LAK against r²SCAN": {"on_each_member's_sign": {"agree": 3, "disagree": 0}, "on_each_pair's_order": {"agree": 3, "disagree": 0}, "mean_difference": 0.503, "mean_absolute_difference_as_percent_of_the_mean_size": 28.9, "mean_absolute_difference_in_changes_between_members_as_percent_of_their_mean_size": 38.9}, "HSE06 against r²SCAN": {"on_each_member's_sign": {"agree": 3, "disagree": 0}, "on_each_pair's_order": {"agree": 2, "disagree": 1}, "mean_difference": -1.06, "mean_absolute_difference_as_percent_of_the_mean_size": 48.0, "mean_absolute_difference_in_changes_between_members_as_percent_of_their_mean_size": 45.1}}}, {"quantity": "the mean weak-field Hall coefficient at 295 K, for equal relaxation times, in 1e-10 m³/C", "methods_and_checks": ["Plane-wave PAW DFT, on perfect crystals at zero pressure, some of which may really be disordered, or stable only at another pressure or temperature. The main method is r²SCAN. Every method takes the main one's 0 K lattice. The transport is semiclassical, and the scattering isn't calculated: all states are assumed to have equal times. The mean is a third of the Hall tensor's trace, and is negative for electrons. Our Hall coefficients missed their lab check, which was fixed beforehand for equal paths. In 15 nonmagnetic compounds at room temperature, two of them silicides and none an aluminide, the main method's differed from the measured ones by a median 59%, with one sign wrong, and 5 of 14 elements' signs were wrong too. For equal times the compounds' differed by 57%, with no sign wrong. With the phonons' own scattering they differed by 39%, with no sign wrong, in the 14 that gave a value. Most of the measurements are of films or were read off figures, and three doubtful ones were left out. Other studies of three of our worst misses, which we looked for only afterwards, differ from those used by up to tenfold and lie nearer to ours, so these figures may overstate our errors up to twofold."], "members": [{"member": "TiNi3 (P6_3/mmc)", "note": "For a field along at least one axis, the Hall coefficient's sign depends on the scattering. In r²SCAN its bands' parts of the mean Hall coefficient for equal paths nearly cancel, so unequal scattering could change even its sign.", "r²SCAN": 34.5, "PBEsol": 32.6, "LAK": 47.1, "HSE06": 22.2}, {"member": "Ti3Ni4 (R-3)", "note": "In HSE06 the program warned of a possible lower state, with a gap or unpaired spins, though true metals can get that warning too. None was searched for.", "r²SCAN": 1.81, "PBEsol": 2.12, "LAK": 1.11, "HSE06": 1.81}, {"member": "TiNi (Cmcm)", "note": "In HSE06 the program warned of a possible lower state, with a gap or unpaired spins, though true metals can get that warning too. None was searched for. In r²SCAN its bands' parts of the mean Hall coefficient for equal paths nearly cancel, so unequal scattering could change even its sign.", "r²SCAN": -3.15, "PBEsol": -2.82, "LAK": -3.39, "HSE06": -3.86}], "agreement": {"margin": 0.05, "all methods": {"on_each_member's_sign": {"agree": 3, "disagree": 0}, "on_each_pair's_order": {"agree": 3, "disagree": 0}}, "PBEsol against r²SCAN": {"on_each_member's_sign": {"agree": 3, "disagree": 0}, "on_each_pair's_order": {"agree": 3, "disagree": 0}, "mean_difference": -0.42, "mean_absolute_difference_as_percent_of_the_mean_size": 6.4, "mean_absolute_difference_in_changes_between_members_as_percent_of_their_mean_size": 5.9}, "LAK against r²SCAN": {"on_each_member's_sign": {"agree": 3, "disagree": 0}, "on_each_pair's_order": {"agree": 3, "disagree": 0}, "mean_difference": 3.89, "mean_absolute_difference_as_percent_of_the_mean_size": 34.3, "mean_absolute_difference_in_changes_between_members_as_percent_of_their_mean_size": 35.3}, "HSE06 against r²SCAN": {"on_each_member's_sign": {"agree": 3, "disagree": 0}, "on_each_pair's_order": {"agree": 3, "disagree": 0}, "mean_difference": -4.34, "mean_absolute_difference_as_percent_of_the_mean_size": 33.0, "mean_absolute_difference_in_changes_between_members_as_percent_of_their_mean_size": 32.7}}}, {"quantity": "the transverse magnetoresistance at 295 K, in 10 T and for a path of 10 nm, in %", "methods_and_checks": ["Plane-wave PAW DFT, on perfect crystals at zero pressure, some of which may really be disordered, or stable only at another pressure or temperature. The main method is r²SCAN. Every method takes the main one's 0 K lattice. The transport is semiclassical, and the scattering isn't calculated: all states are assumed to have equal paths. It's a mean over three axes at right angles, and has no lab check."], "members": [{"member": "TiNi3 (P6_3/mmc)", "r²SCAN": 0.82, "PBEsol": 0.81, "LAK": 0.92, "HSE06": 0.64}, {"member": "Ti3Ni4 (R-3)", "note": "In HSE06 the program warned of a possible lower state, with a gap or unpaired spins, though true metals can get that warning too. None was searched for.", "r²SCAN": 2.9, "PBEsol": 2.8, "LAK": 3.0, "HSE06": 2.7}, {"member": "TiNi (Cmcm)", "note": "In HSE06 the program warned of a possible lower state, with a gap or unpaired spins, though true metals can get that warning too. None was searched for.", "r²SCAN": 1.2, "PBEsol": 1.4, "LAK": 1.1, "HSE06": 1.1}], "agreement": {"margin": 0.01, "all methods": {"on_each_member's_sign": {"agree": 3, "disagree": 0}, "on_each_pair's_order": {"agree": 3, "disagree": 0}}, "PBEsol against r²SCAN": {"on_each_member's_sign": {"agree": 3, "disagree": 0}, "on_each_pair's_order": {"agree": 3, "disagree": 0}, "mean_difference": 0.03, "mean_absolute_difference_as_percent_of_the_mean_size": 6.3, "mean_absolute_difference_in_changes_between_members_as_percent_of_their_mean_size": 14.4}, "LAK against r²SCAN": {"on_each_member's_sign": {"agree": 3, "disagree": 0}, "on_each_pair's_order": {"agree": 3, "disagree": 0}, "mean_difference": 0.0333, "mean_absolute_difference_as_percent_of_the_mean_size": 6.1, "mean_absolute_difference_in_changes_between_members_as_percent_of_their_mean_size": 9.6}, "HSE06 against r²SCAN": {"on_each_member's_sign": {"agree": 3, "disagree": 0}, "on_each_pair's_order": {"agree": 3, "disagree": 0}, "mean_difference": -0.16, "mean_absolute_difference_as_percent_of_the_mean_size": 9.8, "mean_absolute_difference_in_changes_between_members_as_percent_of_their_mean_size": 4.8}}}]}